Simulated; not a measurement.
{"formula": "In4Se3S", "space_group": "P6_3mc", "property": "phonon spectrum", "method": {"name": "harmonic phonons by finite displacements in r²SCAN+rVV10", "program": "The DFT code for the forces and phonopy 4.13 for the interpolation, with our own scripts for the force constants and sums", "known_error": "In our tests of r²SCAN on insulators without moments, the highest optical frequency at Γ, without any longitudinal shift, was typically 1.3% from the measured one (91 crystals) and the entropy at 298 K 1.2% (62), with nine in ten within about 6 and 4%, but one soft polar mode was 30% too low."}, "notes": ["The force constants are from frozen waves at 4 distinct wavevectors, on a superlattice that is at least 7 Å across. One 10.5 Å across wasn't run, since it might have passed our limits on one calculation's memory, time or number of runs.", "The LO–TO splitting is from Born charges and ε∞ found by perturbation theory with r²SCAN.", "The sums over the modes are given whether or not the crystal survives to each temperature, and leave out anharmonicity and thermal expansion.", "An instability between the calculated wavevectors could be missed, as could a weak one to a uniform strain.", "The Debye temperature is that of a Debye spectrum with the same mean frequency, and can lie far from the usual one, which rests on the sound waves.", "The dispersion's lines are in the reciprocal axes of the conventional cell, and run from Γ up to the wave that doubles the primitive cell. A point with * is interpolated, which is least sure for the lowest branches, and can make a real mode imaginary. At ζ = 0 the longitudinal modes have their shift for that direction. On a superlattice under 10 Å across, a low mode with * can be off by half or more, as one was in our test of HfVGe."], "caution": "Some of these results are doubtful; see the notes after them.", "structure": {"cell": {"a": 3.981, "c": 33.458}, "sites": [["In", "2a", 0, 0, 0], ["In", "2a", 0, 0, 0.0834], ["In", "2b", "1/3", "2/3", 0.2467], ["In", "2b", "1/3", "2/3", 0.3299], ["Se", "2a", 0, 0, 0.2083], ["Se", "2a", 0, 0, 0.3684], ["Se", "2b", "1/3", "2/3", 0.9615], ["S", "2b", "1/3", "2/3", 0.1164]], "relaxed_in": "r²SCAN+rVV10", "starting_structure": "a calculated one, made by putting other elements into a structure from the Materials Project or the Crystallography Open Database and relaxing it with the learned potential PET-OMat"}, "values": {"has_imaginary_modes": null, "highest_frequency_cm-1": 294, "optical_frequencies_at_gamma_cm-1": [12, 12, 13, 13, 19, 19, 23, 24, 34, 38, 38, 39, 39, 43, 43, 43, 43, 111, 112, 124, 125, 175, 175, 175, 175, 177, 177, 177, 177, 179, 179, 179, 179, 199, 205, 217, 218, 232, 232, 245, 245, 245, 245, 267, 270], "frequencies_at_zone_boundary_cm-1": {"A": [7, 7, 7, 7, 12, 12, 17, 17, 17, 17, 31, 31, 39, 39, 39, 39, 43, 43, 43, 43, 111, 111, 124, 124, 175, 175, 175, 175, 177, 177, 177, 177, 179, 179, 179, 179, 205, 205, 218, 218, 232, 232, 245, 245, 245, 245, 270, 270], "M": [48, 48, 48, 48, 51, 52, 52, 52, 61, 62, 64, 64, 67, 68, 72, 72, 95, 95, 108, 108, 131, 131, 141, 141, 179, 179, 181, 181, 184, 184, 194, 194, 194, 195, 197, 197, 198, 198, 213, 213, 231, 231, 248, 248, 252, 252, 294, 294], "L": [48, 48, 48, 48, 51, 51, 52, 52, 61, 61, 64, 64, 68, 68, 72, 72, 95, 95, 108, 108, 131, 131, 141, 141, 179, 179, 181, 181, 184, 184, 194, 194, 195, 195, 197, 197, 198, 198, 213, 213, 231, 231, 248, 248, 252, 252, 294, 294]}, "dispersion_cm-1": {"(ζ, 0, 0)": {"ζ = 0": [0, 0, 0, 12, 12, 13, 13, 19, 19, 23, 24, 34, 38, 38, 39, 39, 43, 43, 43, 43, 111, 112, 124, 125, 175, 175, 175, 175, 177, 177, 177, 178, 179, 179, 179, 199, 199, 205, 217, 218, 232, 232, 245, 245, 245, 266, 267, 270], "ζ = 1/4*": [27, 31, 34, 35, 35, 38, 39, 39, 53, 53, 59, 59, 64, 65, 70, 70, 83, 84, 92, 92, 114, 114, 126, 126, 177, 177, 179, 179, 181, 181, 188, 188, 192, 193, 198, 198, 204, 205, 208, 209, 229, 229, 248, 248, 254, 254, 284, 284], "ζ = 1/2": [48, 48, 48, 48, 51, 52, 52, 52, 61, 62, 64, 64, 67, 68, 72, 72, 95, 95, 108, 108, 131, 131, 141, 141, 179, 179, 181, 181, 184, 184, 194, 194, 194, 195, 197, 197, 198, 198, 213, 213, 231, 231, 248, 248, 252, 252, 294, 294]}, "(ζ, ζ, 0)": {"ζ = 0": [0, 0, 0, 12, 12, 13, 13, 19, 19, 23, 24, 34, 38, 38, 39, 39, 43, 43, 43, 43, 111, 112, 124, 125, 175, 175, 175, 175, 177, 177, 177, 178, 179, 179, 179, 199, 199, 205, 217, 218, 232, 232, 245, 245, 245, 266, 267, 270], "ζ = 1/3*": [33, 34, 36, 36, 39, 39, 42, 42, 75, 75, 84, 84, 85, 85, 90, 90, 105, 105, 116, 116, 121, 121, 132, 132, 188, 188, 189, 189, 189, 189, 191, 191, 193, 193, 194, 194, 198, 198, 208, 208, 227, 227, 244, 244, 273, 273, 280, 280], "ζ = 1/2": [48, 48, 48, 48, 51, 52, 52, 52, 61, 62, 64, 64, 67, 68, 72, 72, 95, 95, 108, 108, 131, 131, 141, 141, 179, 179, 181, 181, 184, 184, 194, 194, 194, 195, 197, 197, 198, 198, 213, 213, 231, 231, 248, 248, 252, 252, 294, 294]}, "(0, 0, ζ)": {"ζ = 0": [0, 0, 0, 12, 12, 13, 13, 19, 19, 23, 24, 34, 38, 38, 39, 39, 43, 43, 43, 43, 111, 112, 124, 125, 175, 175, 175, 175, 177, 177, 177, 177, 179, 179, 179, 179, 205, 205, 218, 219, 232, 232, 245, 245, 245, 245, 270, 270], "ζ = 1/4*": [3, 3, 6, 10, 10, 15, 15, 18, 18, 18, 28, 33, 38, 38, 39, 39, 43, 43, 43, 43, 111, 112, 124, 125, 175, 175, 175, 175, 177, 177, 177, 177, 179, 179, 179, 179, 205, 205, 219, 219, 232, 232, 245, 245, 245, 245, 270, 270], "ζ = 1/2": [7, 7, 7, 7, 12, 12, 17, 17, 17, 17, 31, 31, 39, 39, 39, 39, 43, 43, 43, 43, 111, 111, 124, 124, 175, 175, 175, 175, 177, 177, 177, 177, 179, 179, 179, 179, 205, 205, 218, 218, 232, 232, 245, 245, 245, 245, 270, 270]}}, "density_of_states": {"bin_width_cm-1": 20, "percent_of_modes": [1, 7, 13, 12, 6, 5, 6, 0, 4, 23, 6, 4, 7, 2, 4]}, "mean_frequency_cm-1": 142, "mean_frequency_by_element_cm-1": {"In": 119, "Se": 144, "S": 230}, "debye_temperature_of_the_mean_frequency_K": 273, "widest_gap_cm-1": 34, "branch_groups": [{"branches": 24, "range_cm-1": [0, 141], "kinetic_energy_percent": {"In": 64, "Se": 32}}, {"branches": 16, "range_cm-1": [175, 219], "kinetic_energy_percent": {"Se": 60, "In": 39}}, {"branches": 2, "range_cm-1": [227, 232], "kinetic_energy_percent": {"In": 62, "Se": 38}}, {"branches": 6, "range_cm-1": [244, 294], "kinetic_energy_percent": {"S": 79, "In": 20}}], "zero_point_energy_meV_per_atom": 26.5, "vibrational_free_energy_meV_per_atom": {"50 K": 25, "100 K": 19, "200 K": -6, "298 K": -42, "600 K": -197, "1000 K": -461}, "vibrational_entropy_J_per_K_mol_atoms": {"50 K": 7.2, "100 K": 16.6, "200 K": 30.6, "298 K": 39.9, "600 K": 56.9, "1000 K": 69.5}, "isochoric_heat_capacity_J_per_K_mol_atoms": {"50 K": 9.9, "100 K": 17.4, "200 K": 22.4, "298 K": 23.7, "600 K": 24.6, "1000 K": 24.8}, "isochoric_specific_heat_at_298_K_J_per_g_K": 0.261, "mean_on_site_force_constant_N_per_m": {"In": 131, "Se": 116, "S": 110}, "rms_displacement_along_one_axis_at_298_K_Å": null, "rms_displacement_along_one_axis_at_0_K_Å": null, "rms_displacement_by_axis_at_298_K_Å": null}, "ground_state": {"method": "r²SCAN+rVV10", "program": "dft", "energy_above_hull_meV_per_atom": 8, "magnetic_order": "none"}, "notes_on_the_results": {"notes": ["The mode of 7 cm⁻¹ at A is within the calculation's noise of zero, and so might be imaginary.", "The optical frequencies at Γ are without the shift of the longitudinal modes, which takes none above the highest.", "The zone's boundary is listed only where a wave doubles the cell. The softest mode there has 63% of its kinetic energy on In and 33% on Se, and moves the atoms mostly perpendicular to c.", "A mode at Γ or on the zone's boundary is too soft, beside the calculation's noise, to be sure of its frequency or that it's real, so the displacements are unsettled and may be far off, and the sums at 50 to 200 K are less sure than the rest.", "The remaining notes are on the crystal's structure and ground state.", "At its size, the gap in r²SCAN+rVV10 is typically 20 to 40% too narrow, by our tests, and can be under half the real one."]}, "run_times": {"this_property": ["r²SCAN+rVV10 single point, 57 runs: from 28 s (16 atoms, 216 k-points) to 3.6 min (32 atoms, 108 k-points) on 16 vCPUs (AMD EPYC), summing to 93 min.", "r²SCAN DFPT permittivity and Born charges with their ground state (16 atoms, 64 k-points, further k-points of its own for the field's response): 2.7 min on 4 vCPUs (AMD EPYC 9R05).", "phonopy, phonon spectrum and thermal properties from given force constants (16 atoms): 4 s on 4 vCPUs (Intel Xeon).", "phonopy, phonon density of states from given force constants (16 atoms): 2 s on 4 vCPUs (Intel Xeon).", "phonopy, phonon dispersion from given force constants (16 atoms): 1 s on 4 vCPUs (Intel Xeon).", "Together these used 25 vCPU-hours."]}}